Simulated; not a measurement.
{"material": "amorphous In₂O₃", "defect": "B in place of In", "method": "These results are calculated by density functional theory, in the hybrid HSE06 unless a key names another functional. The film is modelled by 6 periodic cells, with no surface, which were chosen from 8 for a low energy and a wide gap. First the learned potential PET-MAD-S 1.6 quenched them from the melt at about 60 K/ps, with springs to keep hot anions from pairing. r²SCAN then aged each by keeping whichever of over 100 local disturbances lowered it, and r²SCAN+rVV10 relaxed it to zero stress. Plain r²SCAN then relaxed its atoms once more. Each site is a random In atom of a cell. The film only relaxes about the defect, and isn't melted or annealed with it, so an impurity that was there during growth may be bonded otherwise. Our plane-wave PAW DFT code relaxed each charge at fixed volume and spin, first in r²SCAN (500 eV) from distorted starts and from the neighbouring charges' structures, and then in HSE06 (450 eV) from the best of those, at the k-point (¼, ¼, ¼), with Γ too for the band edges. Spin–orbit coupling and zero-point motion are left out. Charged cells have Kumagai and Oba's correction, and vertical levels that of Gake et al., both in our own code, with the film's dielectric constants from perturbation theory in r²SCAN, at Γ in one to three of its cells.", "known_error": "In our tests, mostly on vacancies, H and main-group guests in oxides and nitrides, a site's thermodynamic level in HSE06 moved by 0.05 eV in VASP at the same structures (root mean square), by 0.2 in a cell four times as large, and by 0.2 with 60% more starts, which moved a mean of six sites by 0.1. Most hardly moved, and a few by 1 eV or more. Those starts moved HSE06's vertical levels by 0.4 eV, and formation energies in both HSE06 and r²SCAN by 0.2, apart from two sites in Si₃N₄. Where we compared them, HSE06's gaps of such cells lay from about 1.5 eV under measured ones (SiO₂ and AlN) to about 1 over (Nb₂O₅), so whether a level near an edge is in a real film's gap isn't settled.", "check_against_measurements": "In HSE06, eleven vertical levels in amorphous oxides were 0.9 eV from measured absorption, photoemission and detrapping energies (root mean square), which misses our bar of 0.6, though an absorption also has the attraction that these leave out. The error in a change was 1.2 eV, against 2.1 for predicting none. HSE06's thermodynamic levels in two silicate glasses failed against redox potentials in melts: under 80% of pairs were in order, and changes were worse than predicting none. A melt compensates each charge and these cells don't, and the errors follow the defect's charge, by about 1 eV for each unit.", "definitions": "A level is the Fermi level at which two relaxed charges are equal in energy, whatever barrier lies between them. A vertical level keeps the atoms of its first charge, and has no attraction between electron and hole. Each method's edges are its own highest filled and lowest empty levels of the same cell with nothing added. They can be tail states, and they and the film's own traps can lie on the miscoordinated atoms that a fast quench leaves. U is the level at which a charge gains an electron less that at which it loses one. It is given only at sites where every carrier is on or beside the defect, and the spin on the B changes in both steps with no bond between anions made or broken, so its mean needn't be the difference of the mean levels. A carrier counts as spread if under about half of it lies in a sphere of 15 atoms' volume. So small a cell can't hold a shallow, hydrogen-like state. A state with no unpaired electron is spin-restricted. Each method has its own state of each charge, which is the lowest that it found, except that one with a spread carrier has to be 0.7 eV lower to count, and one with a carrier trapped elsewhere 0.5 eV. Charges that weren't tried can be lower, as the film itself can trap further carriers. A bond is any contact within 0.45 Å of the covalent radii's sum that no third atom bridges at over 80°. Formation energies have the Fermi level at the method's own valence edge, and exchange atoms with α-rhombohedral B and tetragonal In. They leave out what the glass itself gained, where undoing the defect shows a gain. If the B held all the change, its formal valence would be the charge plus 3. An atom's spin or share is that in its Voronoi cell.", "charges_tried": ["+1", "0", "−1"], "site": "5 of 6", "place_angstrom": [5.67, 8.15, 8.27], "bonds_of_the_In_that_was_there_in_r2scan": "O at 2.05, O at 2.07, O at 2.09, O at 2.17, O at 2.17 Å", "the_host_cells_atoms_by_number_of_bonds_in_r2scan": {"In": {"4": 1, "5": 16, "6": 25}, "O": {"3": 18, "4": 45}}, "structure_before_relaxing_made_from_the_r2scan_host": {"lattice_angstrom": [[11.082, 0.088, -0.515], [0.084, 11.219, 0.023], [-0.516, 0.017, 11.372]], "positions_angstrom": {"In1": [3.21, 7.1, 1.6], "In2": [7.76, 7.06, 2.15], "In3": [7.23, 2.77, 7.62], "In4": [1.59, 1.68, 11.07], "In5": [4.67, 5.06, 7.81], "In6": [4.17, 2.0, 8.85], "In7": [0.44, 5.51, 0.31], "In8": [4.69, 6.57, 4.82], "In9": [-0.03, 9.4, 11.03], "In10": [6.62, 4.74, 10.38], "In11": [10.27, 2.87, 4.94], "In12": [2.03, 4.19, 6.14], "In13": [7.79, 0.8, 4.27], "In14": [5.88, 9.59, 2.87], "In15": [7.46, 8.31, 5.59], "In16": [10.37, 0.81, 7.76], "In17": [8.93, 3.39, 1.87], "In18": [9.41, 5.43, 7.63], "In19": [0.04, 0.72, 2.55], "In20": [10.26, 8.63, 7.57], "In21": [7.61, 4.67, 4.9], "In22": [3.17, 10.27, 1.17], "In23": [5.38, -0.2, 6.3], "In24": [1.41, 6.4, 8.99], "In25": [2.42, 9.97, 8.76], "In26": [5.77, 4.24, 2.2], "In27": [1.27, 4.18, 2.99], "In28": [5.88, 1.47, 0.74], "In29": [9.35, 2.78, 10.25], "In30": [10.54, 6.9, 4.77], "In31": [8.58, 10.85, 1.21], "In32": [0.11, 8.11, 2.44], "In33": [7.49, 10.87, 8.99], "In34": [2.67, 9.39, 4.57], "In35": [10.71, 10.42, 4.84], "In36": [3.27, 1.39, 3.31], "In37": [5.89, 9.52, -0.27], "In38": [2.15, 0.8, 6.39], "In39": [2.9, 4.56, 11.06], "In40": [8.24, 7.45, 10.25], "In41": [4.92, 3.01, 5.35], "O42": [6.7, 10.21, 4.72], "O43": [1.82, 8.74, 1.4], "O44": [0.97, 8.45, 9.26], "O45": [10.6, 10.17, 0.95], "O46": [9.93, 4.34, 0.31], "O47": [9.5, 8.92, 5.66], "O48": [8.37, 2.82, 3.85], "O49": [9.68, 10.19, 8.94], "O50": [6.86, 9.66, 7.29], "O51": [3.96, 1.11, 5.29], "O52": [8.23, 4.2, 9.09], "O53": [4.55, 5.49, 1.16], "O54": [7.71, 6.32, 0.2], "O55": [0.66, 10.52, 7.33], "O56": [10.6, 7.63, -0.2], "O57": [1.55, 10.74, 10.7], "O58": [6.84, 0.37, 2.34], "O59": [4.86, 2.38, 2.39], "O60": [2.57, 0.8, 8.45], "O61": [7.72, 5.04, 2.74], "O62": [6.73, 0.17, 10.93], "O63": [2.75, 3.33, 4.2], "O64": [5.63, 3.45, 9.09], "O65": [1.21, 6.13, 2.27], "O66": [6.93, 8.95, 9.85], "O67": [3.42, 7.65, 3.67], "O68": [1.97, 0.9, 1.71], "O69": [6.42, 7.64, 3.71], "O70": [8.74, 7.32, 8.28], "O71": [9.57, 11.17, 3.2], "O72": [7.42, 9.04, 1.39], "O73": [0.33, 4.84, 4.98], "O74": [9.01, 3.77, 6.41], "O75": [10.92, 2.77, 2.84], "O76": [11.05, 2.01, 9.34], "O77": [1.33, 0.1, 4.44], "O78": [5.76, 7.34, 6.39], "O79": [4.69, 11.21, 0.14], "O80": [4.67, 8.66, 1.22], "O81": [0.08, 6.66, 7.31], "O82": [2.88, 4.98, 8.99], "O83": [5.43, 4.7, 4.19], "O84": [6.99, 3.3, 0.66], "O85": [9.53, 1.6, 0.71], "O86": [5.79, 12.0, 8.19], "O87": [5.74, 6.25, 9.14], "O88": [3.49, 2.55, 10.79], "O89": [9.59, 0.9, 5.74], "O90": [1.75, 3.68, 0.8], "O91": [9.65, 7.33, 2.91], "O92": [4.15, 9.03, 9.37], "O93": [0.89, 2.47, 6.62], "O94": [6.27, 4.3, 6.54], "O95": [0.7, 8.58, 4.52], "O96": [3.92, 10.51, 3.19], "O97": [3.43, 9.99, 6.46], "O98": [1.84, 6.4, 11.13], "O99": [6.57, 1.68, 5.75], "O100": [8.49, 1.46, 8.64], "O101": [3.35, 5.79, 6.27], "O102": [3.7, 3.16, 7.07], "O103": [-0.19, 5.17, 9.62], "O104": [8.58, 6.38, 5.56], "B105": [5.67, 8.15, 8.27]}}, "gap_in_hse06_ev": 2.21, "gap_in_r2scan_ev": 1.24, "levels": [{"charges": "+1/0", "above_valence_edge_in_hse06_ev": 0.74, "below_conduction_edge_in_hse06_ev": 1.47, "above_valence_edge_in_r2scan_ev": 0.47, "notes_on_hse06": ["Here the spin changes on the atoms beside the B, and hardly on the B itself."]}, {"charges": "0/−1", "above_valence_edge_in_hse06_ev": null, "below_conduction_edge_in_hse06_ev": null, "notes_on_hse06": ["Here there is no value, as a carrier is spread over the cell at charge −1."]}], "states_in_hse06": [{"charge": "+1", "unpaired_electrons": 1, "carriers": "on or beside the defect", "lowest_of_the_charges_tried_at_fermi_levels": "below 0.74 eV", "formation_energy_in_r2scan_ev": -1.89, "correction_included_in_hse06_ev": -0.08, "bonds_of_the_added_B": "O at 1.46, O at 1.49, O at 1.49, O at 1.50 Å", "atoms_with_most_spin": [{"atom": "O87", "spin": 0.55, "from_the_added_atom_angstrom": 1.5, "bonds": "B at 1.46, In at 2.13 Å"}, {"atom": "O78", "spin": 0.41, "from_the_added_atom_angstrom": 2.8, "bonds": "In at 2.08, In at 2.11, In at 2.33 Å"}], "other_minima": [{"uncorrected_energy_over_this_in_hse06_ev": -0.23, "unpaired_electrons": 1, "carriers": "some trapped elsewhere in the film"}], "unpaired_electrons_tried_in_either_method": [1], "starts": {"HSE06": 5, "r²SCAN": 20}, "largest_force_ev_per_angstrom": 0.027, "relaxed_positions_of_atoms_that_moved_over_0.15_angstrom": {"In2": [7.81, 7.03, 2.01], "In3": [7.37, 2.78, 7.49], "In4": [1.56, 1.86, 11.26], "In5": [4.74, 5.59, 7.77], "In8": [4.76, 6.61, 4.62], "In10": [6.97, 4.74, 10.58], "In12": [2.04, 4.33, 6.55], "In15": [7.49, 8.2, 5.46], "In16": [10.62, 1.24, 7.56], "In20": [10.18, 8.79, 7.6], "In23": [5.01, -0.81, 6.02], "In24": [1.18, 6.51, 9.05], "In27": [1.45, 4.16, 3.09], "In33": [7.41, 11.06, 9.05], "In34": [2.51, 9.29, 4.44], "In36": [3.45, 1.36, 3.35], "In38": [2.23, 0.85, 6.28], "In39": [3.31, 4.79, 10.69], "In40": [8.32, 7.83, 10.09], "In41": [4.85, 3.15, 5.49], "O46": [9.68, 4.34, 0.15], "O47": [9.36, 9.03, 5.71], "O49": [9.28, 9.77, 9.35], "O50": [6.09, 9.99, 7.76], "O51": [4.12, 1.04, 5.35], "O52": [8.15, 4.05, 9.02], "O54": [7.73, 6.58, -0.04], "O55": [0.41, 10.5, 7.5], "O60": [2.71, 0.7, 8.29], "O61": [7.7, 5.03, 2.58], "O62": [6.79, 0.06, 11.02], "O63": [2.83, 3.18, 4.3], "O64": [5.13, 4.8, 9.65], "O66": [6.56, 8.86, 9.68], "O70": [8.64, 7.35, 8.14], "O73": [0.48, 4.83, 5.15], "O76": [11.15, 2.16, 9.36], "O78": [5.46, 8.11, 5.94], "O81": [-0.03, 6.79, 7.31], "O82": [2.63, 5.21, 8.5], "O86": [6.16, 12.82, 8.7], "O87": [5.51, 7.57, 7.95], "O88": [3.35, 2.71, 10.63], "O89": [9.61, 1.04, 5.65], "O90": [1.57, 3.64, 0.96], "O92": [4.26, 9.2, 9.27], "O94": [6.27, 4.5, 6.72], "O97": [3.07, 9.92, 6.35], "O98": [1.91, 6.28, 11.05], "O99": [6.65, 2.04, 5.65], "O100": [8.72, 1.36, 8.51], "O101": [3.59, 5.66, 6.03], "O103": [-0.34, 5.24, 9.65], "B105": [5.54, 8.87, 8.59]}}, {"charge": "0", "unpaired_electrons": 0, "lowest_of_the_charges_tried_at_fermi_levels": "above 0.74 eV", "formation_energy_in_r2scan_ev": -1.42, "bonds_of_the_added_B": "O at 1.34, O at 1.38, O at 1.39 Å", "other_minima": [{"uncorrected_energy_over_this_in_hse06_ev": 0.91, "unpaired_electrons": 0}], "unpaired_electrons_tried_in_either_method": [0], "starts": {"HSE06": 3, "r²SCAN": 15}, "largest_force_ev_per_angstrom": 0.007, "relaxed_positions_of_atoms_that_moved_over_0.15_angstrom": {"In2": [7.87, 7.01, 1.99], "In3": [7.38, 2.63, 7.4], "In4": [1.54, 1.96, 11.27], "In5": [4.89, 5.62, 7.6], "In6": [4.11, 2.19, 8.89], "In8": [4.85, 6.59, 4.62], "In9": [-0.06, 9.33, 11.19], "In10": [6.94, 4.6, 10.49], "In12": [1.93, 4.3, 6.56], "In14": [5.72, 9.48, 3.02], "In15": [7.4, 8.31, 6.13], "In16": [10.68, 1.25, 7.55], "In18": [9.26, 5.49, 7.62], "In19": [0.11, 0.7, 2.68], "In20": [10.13, 8.73, 7.71], "In24": [1.2, 6.46, 9.05], "In25": [2.17, 10.1, 8.89], "In27": [1.32, 4.2, 3.14], "In28": [6.01, 1.34, 0.83], "In31": [8.74, 10.72, 1.23], "In32": [0.21, 8.0, 2.5], "In33": [7.52, 11.02, 8.99], "In36": [3.41, 1.42, 3.25], "In37": [5.98, 9.63, -0.21], "In38": [2.39, 1.0, 6.33], "In39": [3.43, 4.92, 10.48], "In40": [8.12, 7.84, 10.26], "In41": [4.7, 3.26, 5.39], "O42": [6.63, 10.05, 4.82], "O44": [0.82, 8.48, 9.4], "O45": [10.77, 10.12, 1.16], "O46": [9.64, 4.27, 0.13], "O49": [9.2, 9.67, 9.5], "O50": [6.87, 9.94, 7.42], "O51": [4.16, 1.19, 5.17], "O52": [8.11, 3.96, 8.94], "O53": [4.64, 5.52, 1.04], "O54": [7.65, 6.36, -0.01], "O55": [0.37, 10.44, 7.6], "O56": [10.56, 7.51, -0.09], "O57": [1.4, 10.83, 10.79], "O58": [6.85, 0.02, 2.31], "O61": [7.79, 4.99, 2.6], "O64": [5.16, 4.37, 9.37], "O66": [6.03, 8.32, 9.64], "O69": [6.43, 7.55, 3.42], "O70": [8.49, 7.36, 8.22], "O72": [7.85, 8.85, 0.81], "O73": [0.39, 4.84, 5.15], "O76": [11.16, 2.2, 9.33], "O77": [1.28, 0.11, 4.58], "O78": [5.71, 7.19, 6.38], "O81": [-0.08, 6.76, 7.37], "O82": [2.42, 4.96, 8.48], "O83": [5.57, 4.66, 4.08], "O84": [7.04, 3.14, 0.62], "O86": [5.94, 12.48, 8.33], "O87": [4.11, 6.98, 8.94], "O88": [3.33, 2.81, 10.7], "O90": [1.37, 3.62, 1.03], "O92": [3.94, 9.27, 9.53], "O93": [0.78, 2.39, 6.71], "O97": [3.42, 10.16, 6.4], "O98": [1.9, 6.23, 11.06], "O100": [8.75, 1.36, 8.54], "O101": [3.64, 5.37, 5.91], "O102": [3.49, 2.9, 7.04], "O103": [-0.43, 5.29, 9.67], "B105": [4.7, 8.14, 9.28]}}, {"charge": "−1", "unpaired_electrons": 1, "carriers": "some spread over the cell", "bonds_of_the_added_B": "O at 1.34, O at 1.38, O at 1.39 Å", "atoms_with_most_spin": [{"atom": "In29", "spin": 0.02, "from_the_added_atom_angstrom": 7.4, "bonds": "O at 2.03, O at 2.10, O at 2.21, O at 2.22, O at 2.23 Å"}], "unpaired_electrons_tried_in_either_method": [1], "starts": {"HSE06": 3, "r²SCAN": 20}, "largest_force_ev_per_angstrom": 0.032, "relaxed_positions_of_atoms_that_moved_over_0.15_angstrom": {"In2": [7.87, 7.02, 2.0], "In3": [7.39, 2.65, 7.4], "In4": [1.54, 1.92, 11.26], "In5": [4.86, 5.64, 7.62], "In6": [4.1, 2.18, 8.88], "In8": [4.85, 6.59, 4.63], "In9": [-0.06, 9.33, 11.19], "In10": [6.93, 4.61, 10.49], "In12": [1.93, 4.3, 6.57], "In14": [5.74, 9.48, 3.03], "In15": [7.41, 8.31, 6.15], "In16": [10.68, 1.26, 7.55], "In19": [0.11, 0.7, 2.69], "In20": [10.14, 8.73, 7.71], "In24": [1.28, 6.49, 9.03], "In25": [2.17, 10.12, 8.87], "In27": [1.35, 4.2, 3.12], "In28": [6.01, 1.33, 0.82], "In31": [8.74, 10.71, 1.23], "In32": [0.22, 8.0, 2.5], "In33": [7.54, 11.03, 8.98], "In36": [3.43, 1.42, 3.25], "In38": [2.39, 1.01, 6.32], "In39": [3.37, 4.84, 10.55], "In40": [8.13, 7.84, 10.26], "In41": [4.72, 3.25, 5.4], "O42": [6.64, 10.06, 4.84], "O44": [0.84, 8.5, 9.41], "O45": [10.77, 10.12, 1.16], "O46": [9.68, 4.28, 0.14], "O47": [9.4, 8.95, 5.77], "O49": [9.2, 9.68, 9.5], "O50": [6.83, 9.92, 7.46], "O51": [4.17, 1.18, 5.18], "O52": [8.12, 3.98, 8.95], "O54": [7.7, 6.35, 0.0], "O55": [0.37, 10.45, 7.6], "O56": [10.57, 7.52, -0.09], "O57": [1.4, 10.84, 10.8], "O58": [6.86, 0.02, 2.32], "O59": [5.01, 2.35, 2.33], "O61": [7.8, 4.99, 2.61], "O62": [6.8, 0.03, 10.91], "O64": [5.13, 4.46, 9.4], "O66": [5.93, 8.18, 9.66], "O69": [6.43, 7.56, 3.42], "O70": [8.49, 7.37, 8.22], "O72": [7.85, 8.85, 0.79], "O73": [0.39, 4.84, 5.15], "O76": [11.16, 2.22, 9.33], "O77": [1.28, 0.11, 4.58], "O78": [5.72, 7.18, 6.38], "O81": [-0.04, 6.78, 7.37], "O82": [2.42, 4.9, 8.52], "O83": [5.58, 4.67, 4.09], "O84": [7.05, 3.14, 0.61], "O86": [5.95, 12.5, 8.34], "O87": [3.93, 7.11, 8.75], "O88": [3.36, 2.75, 10.72], "O90": [1.45, 3.64, 1.01], "O92": [3.96, 9.35, 9.51], "O97": [3.41, 10.17, 6.43], "O98": [1.93, 6.25, 11.06], "O100": [8.75, 1.37, 8.54], "O101": [3.63, 5.38, 5.92], "O102": [3.5, 2.89, 7.04], "O103": [-0.38, 5.33, 9.66], "B105": [4.62, 8.17, 9.21]}}]}